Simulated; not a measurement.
{"formula": "C24H12", "space_group": "P2_1/c", "property": "relaxed structure and formation energy", "method": {"name": "r²SCAN+rVV10", "program": "dft", "known_error": "On molecular and organic crystals with hydrogen in our tests, none with a Hubbard U, it put 14 formation energies 0.1 eV per atom below their measured enthalpies, and made volumes 5% too small, on average. Its competing phases and elements may have used any of our builds. Put on one zero, their energies agreed within 0.13 meV per atom in nine of ten, but about one magnetic run in fifty ended in another state."}, "notes": ["The hull is built from a list of measured and predicted phases of these elements, in the same method. Most of those were relaxed by a learned potential and then loosely by DFT, which in a few left the potential's cell as it was.", "The formation energy leaves out zero-point energy, which matters with so much hydrogen.", "The cohesive energy is relative to free atoms, and not to free molecules.", "An organic compound can lie far above the hull and still keep, since its bonds change only over high barriers.", "The groups are judged by their atoms' distances, and leave out bonds to metals.", "A label such as C1 counts that element's sites, in the structure's order.", "The formation energy is relative to graphite and H₂ molecules.", "In a crystal of molecules, the gap in r²SCAN+rVV10 was typically 35 to 45% narrower than by G₀W₀ in our tests."], "caution": "Some of these results are doubtful; see the notes after them.", "structure": {"cell": {"a": 9.894, "b": 4.621, "c": 15.777, "beta": 110.19}, "sites": [["C", "4e", 0.0201, 0.2083, 0.4395], ["C", "4e", 0.0401, 0.0818, 0.8795], ["C", "4e", 0.0825, 0.0436, 0.1857], ["C", "4e", 0.1212, 0.627, 0.0665], ["C", "4e", 0.1414, 0.0809, 0.5058], ["C", "4e", 0.1822, 0.0074, 0.8857], ["C", "4e", 0.2188, 0.5377, 0.6923], ["C", "4e", 0.2421, 0.7529, 0.1332], ["C", "4e", 0.2824, 0.161, 0.5113], ["C", "4e", 0.299, 0.1338, 0.9488], ["C", "4e", 0.3819, 0.6663, 0.138], ["C", "4e", 0.4016, 0.0337, 0.5792], ["H", "4e", 0.0666, 0.2058, 0.231], ["H", "4e", 0.1966, 0.6521, 0.339], ["H", "4e", 0.3114, 0.0608, 0.2428], ["H", "4e", 0.4069, 0.0777, 0.9517], ["H", "4e", 0.4737, 0.7661, 0.189], ["H", "4e", 0.5096, 0.0959, 0.5834]], "relaxed_in": "r²SCAN+rVV10", "before_relaxation": {"source": "a measured one from the Crystallography Open Database", "space_group": "P2_1/c", "cell": {"a": 10.1, "b": 4.7, "c": 16.11, "beta": 110.9}, "sites": [["C", "4e", 0.0183, 0.2029, 0.4394], ["C", "4e", 0.0381, 0.0921, 0.8799], ["C", "4e", 0.0847, 0.0286, 0.1843], ["C", "4e", 0.1206, 0.621, 0.0666], ["C", "4e", 0.138, 0.0823, 0.5057], ["C", "4e", 0.1782, 0.0212, 0.8878], ["C", "4e", 0.2167, 0.551, 0.6909], ["C", "4e", 0.241, 0.7444, 0.1339], ["C", "4e", 0.2786, 0.1607, 0.5121], ["C", "4e", 0.2913, 0.14, 0.9503], ["C", "4e", 0.3761, 0.6555, 0.1364], ["C", "4e", 0.3941, 0.0339, 0.5799], ["H", "4e", 0.0696, 0.1848, 0.2283], ["H", "4e", 0.1946, 0.6338, 0.3426], ["H", "4e", 0.3084, 0.044, 0.2406], ["H", "4e", 0.394, 0.0786, 0.9556], ["H", "4e", 0.4647, 0.7462, 0.1876], ["H", "4e", 0.4955, 0.0955, 0.5827]]}}, "values": {"formation_energy_eV_per_atom": 0.007, "energy_above_hull_meV_per_atom": 115, "cohesive_energy_eV_per_atom": 5.91, "band_gap_eV": 2.5, "gap_is_direct": false, "least_direct_gap_eV": 2.65, "density_g_per_cm3": 1.47, "volume_Å3_per_atom": 9.4, "magnetic_order": "none", "covalent_groups_of_non_metals_per_formula_unit": {"C24H12": 1}, "dimensions_of_bonding": 0, "is_polar": false, "nearest_neighbours_Å": {"C–H": 1.08, "C–C": 1.37}, "neighbours": {"C1, C2, C4, C5, C8 and C9": "3 C at 1.42 Å", "C3, C6, C7, C10, C11 and C12": "1 H at 1.08 to 1.09 Å and 2 C at 1.37 to 1.42 Å (C–C–C 121°)", "H1, H2, H3, H4, H5 and H6": "1 C at 1.08 to 1.09 Å"}, "lowest_mixture_of_other_formulas": [{"formula": "C", "share_of_atoms": 0.583}, {"formula": "CH4", "space_group": "I-43m", "share_of_atoms": 0.417, "formation_energy_eV_per_atom": -0.258, "structure_is_from": "the Materials Project"}], "energy_above_that_mixture_meV_per_atom": 115}, "measured": ["Measured at an unlisted temperature: a = 10.100 Å, b = 4.700 Å, c = 16.110 Å and β = 110.90° (Proceedings of the Royal Society of London A, 1966; COD 9009975). The relaxed volume is 5.2% smaller. In the measured cell, the relaxed fractional coordinates put every atom but H within 0.10 Å of its measured place, and every H within 0.17 Å. A measured place of H is often rough, above all where it was found with X-rays, which hardly see H and put it too near the atom that it is bonded to. One C atom's nearest C in the measured crystal lies at 1.33 Å, and in the relaxed one those two lie 1.37 Å apart. Either the calculation or the measurement may be at fault, since published coordinates are often much less sure than the cell.", "Measured: formation enthalpy 146.5 kJ/mol (298.15 K, micro-combustion calorimetry).", "Measured on C24H12 (P21/c): optical gap 2.8 eV (film, 100 nm, electron energy-loss spectroscopy).", "Measured: volume 9.85 Å³/atom (diffraction).", "Measured: volume 9.92 Å³/atom (diffraction)."], "notes_on_the_results": {"notes": ["DFT reaches this structure both by itself and after a learned potential has taken the relaxation's first steps. No distortion of lower symmetry was looked for, except any that an order of spins or orbitals brings, so the crystal may be unstable against one.", "Its volume ends 5% smaller than in the measured structure from which it began. The calculation leaves out thermal and zero-point expansion.", "The strongest bonds, judged by their lengths, form separate C₂₄H₁₂ groups, and the shortest contact between those is H–H at 2.07 Å. Between atoms other than H it is C–C at 3.38 Å.", "Learned potentials relaxed some other structures of this formula and put them higher, and DFT didn't calculate them, so one may still be lower. The nearest is in space group C2/m, and is estimated to lie about 40 meV per atom higher.", "The relaxed crystal is itself among the listed phases, one from the Materials Project, and the Materials Project or the COD lists a sample in its space group.", "No moments survive from a start with parallel spins.", "The band gap is indirect, from the zone-boundary point k = (0, 0.5, 0) to Γ. The least direct gap lies at the zone-boundary point k = (0.5, 0.5, −0.5). Here k is in the reciprocal axes of the conventional cell."]}, "run_times": {"relaxation_and_ground_state": ["The learned potential PET-MAD, first guess at the structure, which DFT may not use (72 atoms): 26 s on 4 vCPUs (Intel Xeon).", "r²SCAN+rVV10 single point, 2 runs (72 atoms, spin-polarised): 13 s (16 k-points) and 13 s (18 k-points) on 16 vCPUs (AMD EPYC).", "r²SCAN+rVV10 relaxation, 3 runs (72 atoms): from 12 s (15 k-points, 7 steps) to 31 s (16 k-points, 11 steps) on 16 vCPUs, summing to 60 s.", "r²SCAN+rVV10 single point with band energies, 4 runs (72 atoms, 18 k-points): from 6 s to 13 s (both of those: bands at 10 k-points) on 16 vCPUs, summing to 43 s.", "Together these used 36 vCPU-minutes."]}}